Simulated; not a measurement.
{"formula": "Sr3Cu4Ga4", "space_group": "I-43m", "property": "optical response and colour of a metal", "method": {"name": "r²SCAN", "program": "dft", "known_error": "In our tests on 21 metals, its reflectance near 633 nm missed the measured one by 4 percentage points in the median, but by 19 to 28 in copper, TiN and AuAl₂, and in an earlier test by 38 in VN."}, "notes": ["The spectrum is that of independent particles, without local fields or spin–orbit coupling. The free electrons' damping isn't calculated, but taken as 0.1 eV. The transitions between bands are smeared by 0.1 eV, and their lifetimes, which would smooth peaks and dips, are left out.", "A reflectance is a flat surface's at normal incidence, and the colour is that of its mirror reflection in daylight. They and ε are means over polarisations. The film is free-standing and has that mean ε, and the sunlight is AM1.5G. The sphere is far smaller than the wavelength, and a value for a range is a mean over photon energy. The dip is the lowest clear local minimum from 390 to 750 nm, and its place is only rough.", "r²SCAN puts the filled d bands of Cu too high, so any transitions from them begin too low, in a true metal by some tenths of an eV.", "The lowest plasmon is taken as the first energy at which ε₁ rises through zero with an ε₂ under 2, or under 5 if that zero is sharp. The strongest peak of energy loss can lie far higher. Over 8 eV ε₁ often grazes zero, so the plasmon can be many eV wide, and another zero could have counted. Its energy hasn't been tested against measurement."], "values": {"unscreened_plasma_energy_of_free_electrons_eV": 3.83, "lowest_plasmon_eV": 11.71, "interband_onset_eV": null, "reflectance_percent": {"450 nm": 54, "550 nm": 62, "633 nm": 56, "650 nm": 56}, "permittivity_at_633_nm": {"ε1": -2.5, "ε2": 20}, "dip_in_reflectance": {"wavelength_nm": 660, "reflectance_percent": 56}, "interband_ε2": {"0.5 eV": 46, "0.75 eV": 28, "1 eV": 26, "1.25 eV": 27, "1.5 eV": 28, "2 eV": 20, "3 eV": 6.9, "5 eV": 6.4}, "plasmonic_quality_−ε1/ε2_at_633_nm": 0.13, "colour_CIELAB": {"L*": 83, "a*": -7, "b*": 4, "C*": 8}, "sunlight_absorbed_by_an_opaque_piece_percent": 40, "daylight_through_a_10_nm_film_percent": 24, "absorption_of_a_small_sphere_in_water_um2_per_um3": {"400 to 700 nm": 23, "700 to 1350 nm": 5.5}, "mean_interband_ε2_from_800_to_2500_nm": 29}, "structure": {"cell": {"a": 7.686}, "sites": [["Sr", "6b", 0, 0.5, 0.5], ["Cu", "8c", 0.1219, 0.1219, 0.1219], ["Ga", "8c", 0.3025, 0.3025, 0.3025]], "relaxed_in": "r²SCAN", "starting_structure": "a calculated one from the Alexandria database"}, "ground_state": {"method": "r²SCAN", "program": "dft", "energy_above_hull_meV_per_atom": 69, "magnetic_order": "none"}, "notes_on_the_results": {"notes": ["The mean ε₁ first rises through zero at 1.12 eV, but with an ε₂ of 26 that is too damped to count as a plasmon. The lowest zero that is sharp, or has little loss, is the plasmon at 11.71 eV.", "The mean ε₂ of the transitions between bands is already over 1 at 0.3 eV, the lowest energy that is looked at, so no onset is given. A clear window, in which it stays under 1 just above the plasmon, is looked for only where the plasmon lies under 5 eV.", "The absorption of a small sphere of it in water has no strong, clear peak between 0.5 and 5 eV, but rises to 80 μm² per μm³ by 5 eV. The sphere's plasmon needs ε₁ near −3.5 and a small ε₂."]}, "run_times": {"this_property": ["r²SCAN single point with independent-particle optics (11 atoms, 7×7×7 k-mesh, 160 bands, k·p interpolation between the k-points): 2.1 min on 4 vCPUs (Intel Xeon)."]}}